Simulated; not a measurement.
{"conductor": "Cu (fcc)", "boundary": "Σ67 (337)[1-10] symmetric tilt boundary", "disorientation_deg": 60.5, "series": ["The resistance of grain boundaries in Cu (fcc): symmetric tilt about [1-10]", "The resistance of the Σ67 (337)[1-10] symmetric tilt boundary in cubic conductors"], "method": "Landauer transmission at zero bias between two semi-infinite perfect crystals, from plane-wave PAW DFT in our DFT code, in r²SCAN, PBEsol and LAK (the meta-GGA of Lebeda, Aschebrock and Kümmel), all on one structure. The junction's potential comes from a slab of 123 atoms, with about 15 Å or more of each crystal, k-points that span 38 Å or more, a Gaussian smearing of 0.1 eV and no search for lower electronic states. The program then solved that slab again with Fermi–Dirac occupations at 300 K, on k-points that it chose for an error of 1% in the resistance (528 inequivalent ones in r²SCAN, where the table of runs counts the first run's). Each crystal's potential comes from a bulk run of its own. The plane waves fade out smoothly around 450 eV in r²SCAN, 360 eV in PBEsol and 570 eV in LAK. The conductance per area, G, is averaged over the electrons' energies at 300 K, with the atoms at rest, and is summed over 1,316 inequivalent k-points in r²SCAN, which the program refined. With G₁ and G₂ the perfect crystals' ballistic conductances, the specific resistance is 1/G − (1/G₁ + 1/G₂)/2, a formula that takes the arriving electrons' directions to be randomised. 1 fΩ m² is 10⁻¹⁵ Ω m².", "structure_found_by": "The clean boundary is flat, ordered and at 0 K. 8,478 trials on interatomic potentials, ranked by the learned potential PET-MAD, proposed its forms. r²SCAN relaxed the best in a periodic bicrystal, whose boundaries are about 12 Å apart, and this is the lowest that ended soundly, or the simplest that ties with it. It was then set between two perfect crystals at r²SCAN's lattice, which were held at the offset of that bicrystal's grains, and r²SCAN relaxed the 24 Å between them again, in a slab with about 7 Å or more of each.", "tests": "On 15 ordered grain boundaries in 11 conductors, 25 Å of each crystal in the slab changed the resistance by at most 0.5%. Relaxing a region about 10 Å thicker around each of those boundaries changed its resistance by at most 2%. As a second code, SIESTA with TBtrans repeated 200 of our smaller ordered boundaries in PBEsol, on the same structures and by the same formula. Of those, 95 had a guest, and 183 were drawn at random. It gave no result on 2 more. Our DFT code's whole resistance differed from SIESTA's by a median 1.3%, and by at most 20%.", "lab_check": "This method missed its lab check. As a share of what measured polycrystals show for each boundary crossed, which is itself uncertain by up to twofold, the median resistance of clean coincidence boundaries was about 90% in Al, 20% in Cu and 20% in Ni. Against less certain measurements it was about 50% in Au and 80% in Mo. Aluminium's coherent twin resisted 9 times as much as in its one measurement, in each of two programs. Earlier studies by this method missed too, as real boundaries in bulk metals resisted more than the calculated ones.", "doubts": ["Some of these results are doubtful; see the notes after them."], "results": {"r²SCAN": {"specific_resistance_fOhm_m2": 0.0928, "conductance_per_fOhm_m2": 1.024, "perfect_crystal's_ballistic_conductance_per_fOhm_m2": 1.13, "percent_of_channels_reflected": 9.5, "program's_estimate_of_the_k_sum's_error_in_the_conductance_percent": 0.4}, "PBEsol": {"specific_resistance_fOhm_m2": 0.0922, "conductance_per_fOhm_m2": 1.026, "perfect_crystal's_ballistic_conductance_per_fOhm_m2": 1.13, "percent_of_channels_reflected": 9.47, "program's_estimate_of_the_k_sum's_error_in_the_conductance_percent": 0.4}, "LAK": {"specific_resistance_fOhm_m2": 0.096, "conductance_per_fOhm_m2": 1.019, "perfect_crystal's_ballistic_conductance_per_fOhm_m2": 1.13, "percent_of_channels_reflected": 9.78, "program's_estimate_of_the_k_sum's_error_in_the_conductance_percent": 0.4}}, "range_across_methods_as_percent_of_their_mean": 4.0, "resistivity_that_one_such_boundary_across_a_line_every_10_nm_would_add_uOhm_cm": {"r²SCAN": 0.928, "PBEsol": 0.922, "LAK": 0.96}, "the_boundary": {"about": "In r²SCAN, for the clean boundary in the periodic bicrystal. A bond joins atoms within 3.05 Å. An atom is disturbed if its neighbours lie, as a root mean square, over a tenth of the shortest bond from their places in either grain. The grains are distorted even in their middles, so the bicrystal's two boundaries interact. ", "lattice_constants_A": [3.576, 3.576, 3.576], "energy_J_m2": 0.664, "excess_volume_A3_per_A2": 0.12, "repeat's_area_A2": 26.2, "the_boundary's_plane_is": "no mirror or glide plane", "disturbed_atoms_per_nm2": 45.9, "net_bonds_missing_per_nm2": 7.6, "shortest_distances_A": {"bicrystal": {"Cu–Cu": 2.36}, "bulk": {"Cu–Cu": 2.53}}}, "its_electrons": {"method": "r²SCAN", "percent_reflected_at_0.15_eV_below_the_Fermi_level_at_it_and_0.15_eV_above": [8.5, 9.5, 11], "least_and_most_Bader_charge_e": {"between_the_crystals": {"Cu": [-0.02, 0.02]}, "in_the_lower_crystal": {"Cu": 0.0}}}, "structure": {"repeat_in_the_plane_A": [[2.5284, 0.0, 0.0], [-1.2642, 10.3478, 0.0]], "lower_crystal": {"fills_the_heights_below_A": -0.105, "vectors_A": [[-2.5284, 0.0, 0.0], [1.2642, -10.3478, 0.0], [-1.2642, 4.17, 0.4368]], "atoms_A": [["Cu", 0.0, 5.569, 6.23]]}, "atoms_between_A": [["Cu", 0.0, 9.275, 0.109], ["Cu", 0.0, 3.103, 0.554], ["Cu", 1.264, 7.268, 0.992], ["Cu", 1.264, 1.094, 1.415], ["Cu", 0.0, 5.268, 1.872], ["Cu", 1.264, 9.432, 2.29], ["Cu", 1.264, 3.264, 2.739], ["Cu", 0.0, 7.428, 3.181], ["Cu", 0.0, 1.252, 3.585], ["Cu", 1.264, 5.431, 4.075], ["Cu", 0.0, 9.589, 4.472], ["Cu", 0.0, 3.427, 4.917], ["Cu", 1.264, 7.589, 5.374], ["Cu", 1.264, 1.41, 5.746], ["Cu", 0.0, 5.6, 6.29], ["Cu", 1.264, 9.748, 6.658], ["Cu", 1.264, 3.595, 7.084], ["Cu", 0.0, 7.755, 7.571], ["Cu", 0.0, 1.569, 7.888], ["Cu", 1.264, 5.779, 8.531], ["Cu", 0.0, 9.91, 8.858], ["Cu", 0.0, 3.764, 9.226], ["Cu", 1.264, 7.933, 9.767], ["Cu", 1.264, 1.732, 10.01], ["Cu", 0.0, 5.982, 10.842], ["Cu", 1.264, 10.084, 11.096], ["Cu", 1.264, 3.86, 11.339], ["Cu", 1.264, 7.78, 12.2], ["Cu", 1.264, 1.56, 12.371], ["Cu", 1.264, 5.567, 13.217], ["Cu", 0.0, 9.621, 13.307], ["Cu", 0.0, 3.456, 13.416], ["Cu", 0.0, 1.133, 14.453], ["Cu", 0.0, 7.376, 14.427], ["Cu", 1.264, 3.052, 15.45], ["Cu", 1.264, 9.242, 15.513], ["Cu", 0.0, 5.161, 15.549], ["Cu", 1.264, 0.803, 16.564], ["Cu", 1.264, 7.028, 16.671], ["Cu", 0.0, 2.775, 17.489], ["Cu", 0.0, 8.955, 17.709], ["Cu", 1.264, 4.848, 17.9], ["Cu", 0.0, 0.582, 18.695], ["Cu", 0.0, 6.784, 18.917], ["Cu", 1.264, 2.607, 19.565], ["Cu", 1.264, 8.762, 19.899], ["Cu", 0.0, 4.641, 20.209], ["Cu", 1.264, 0.427, 20.833], ["Cu", 1.264, 6.613, 21.15], ["Cu", 0.0, 2.462, 21.687], ["Cu", 0.0, 8.614, 22.086], ["Cu", 1.264, 4.477, 22.466], ["Cu", 0.0, 0.29, 22.98], ["Cu", 0.0, 6.468, 23.371], ["Cu", 1.264, 2.314, 23.843]], "upper_crystal": {"fills_the_heights_above_A": 24.046, "vectors_A": [[2.5284, 0.0, 0.0], [-1.2642, 10.3478, 0.0], [1.2642, -4.17, 0.4368]], "atoms_A": [["Cu", 1.264, 4.779, 18.149]]}}, "notes_on_the_results": {"doubts": ["Few or none of the search's random starts led straight to this form, so a lower one may well exist.", "A lower candidate was set aside, since its grains had distorted to their middles or its relaxation hadn't ended.", "The bicrystal in which it was searched was distorted even in its grains' middles, so thicker grains may have another form.", "An atom moved by 0.3 Å in the last relaxation, so this form differs from the bicrystal's."]}, "run_times": ["r²SCAN relaxation between two leads, in our DFT code (87 atoms): 15 s on one H200.", "r²SCAN transmission in our DFT code (123 atoms): 1,247 s on one H200.", "PBEsol transmission in our DFT code (123 atoms): 353 s on one H200.", "LAK transmission in our DFT code (123 atoms): 2,010 s on one H200."]}